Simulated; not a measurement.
{"material": "amorphous In₅₈Zn₃₇Ga₅ oxide", "family": "amorphous oxide semiconductors", "design": {"base": "In", "second": "Zn", "second_percent": 37, "third": "Ga", "third_percent": 5, "fourth": null, "fourth_percent": 0}, "nominal_atomic_percent": {"Ga": 2.16, "In": 25.05, "O": 56.8, "Zn": 15.98}, "method": "One cell of this glass, which learned potentials quenched from the melt and DFT then relaxed. One cell's values scatter about the glass's. Springs kept the hot anions from pairing. So fast a quench leaves more disorder than a real glass has, and the composition may really crystallise or unmix. VASP then calculated the cells in r²SCAN+rVV10 at one k-point, without spin. A cell counts as relaxed if no force is over 0.15 eV/Å. A learned potential proposes how the ions follow a strain or a field, and directions in which it slides are pinned. That can leave one cell's modulus a fifth too high. The moduli are Voigt's averages, an upper bound. Neighbours are counted within 1.32 times the cation's usual distance to its three nearest anions, and their means are over the cations. The mean bond length averages each kind of bond's median. The formation energy is from the elements' crystals and molecules, whose runs had their own cutoff and k-meshes, with no correction. The electrons' responses are plain r²SCAN's. ε∞ is from our DFT code, by perturbation theory on a 3×3×3 mesh, with the cells as VASP had relaxed them. The ions' part of κ is VASP's, with Born charges from a finite field at one k-point. The spectrum is VASP's, of independent electrons on a 3×3×3 mesh, with the empty bands raised by HSE06's shift. Tauc's line is fitted where α is 30,000 to 200,000 per cm, and no gap is given where it ends well below the cells' lowest transitions. The index is at 633 nm, from our DFT code's ε∞, with that spectrum's dispersion.", "check_against_measurements": {"summary": "Against measurements on dense films and bulk glasses of oxides and oxynitrides, this method's mean error, and its root-mean-square error in a change, were: density 1% low and 5% (45 cases); Young's modulus 18% low and 21% (29 cases); index 1% high and 3% (34 cases); dielectric constant κ 3% low and 37% (76 cases); Tauc gap 13% low and 23% (31 cases, and 1 with no value). Over amorphous materials of all sorts, they were 1% high and 2% for 50 bond lengths, and 1% high and 13% for 53 coordination numbers. No formation energy or thermal conductivity was compared. Those cases had ε∞ from VASP's finite field at one k-point, so the index and κ with our DFT code's ε∞ haven't been compared with measurements.", "properties": {"density": {"bar": "met", "least_change_taken_as_resolved": "12%"}, "Young's modulus": {"bar": "missed, with an error in a change of 21% (23% among films), against a bar of 11% and 64% for predicting no change", "least_change_taken_as_resolved": "26%"}, "refractive index": {"bar": "missed, with an error in a change of 4.1% among films, against a bar of 3.5% and 19% for predicting no change", "least_change_taken_as_resolved": "7%"}, "dielectric constant κ": {"bar": "missed, with an error in a change of 37% (45% among films), against a bar of 15% and 90% for predicting no change", "least_change_taken_as_resolved": "57%"}, "mean bond length": {"bar": "missed, with an error in a change of 2.7% among films, against a bar of 2% and 22% for predicting no change", "least_change_taken_as_resolved": "4%"}, "mean coordination number": {"bar": "missed, with an error in a change of 13% (15% among films), against a bar of 10% and 69% for predicting no change", "least_change_taken_as_resolved": "17%"}}}, "atoms_in_the_cell": {"Ga": 2, "In": 26, "O": 58, "Zn": 16}, "density_g_per_cm3": 6.571, "youngs_modulus_gpa": 112.414, "mean_coordination": 5.136, "mean_bond_length_angstrom": 2.101, "formation_energy_ev_per_atom": -1.72, "static_dielectric_constant": 15.167, "refractive_index": 2.189, "bulk_modulus_gpa": 102.145, "shear_modulus_gpa": 42.692, "electronic_dielectric_constant": 4.492, "hse06_gap_between_levels_at_gamma_ev": 2.2, "failures": [], "structure_from_the_learned_potential": {"cubic_cell_side_angstrom": 10.91, "positions_angstrom": {"Ga": [[0.988, 1.845, 8.239], [6.725, 5.648, 3.598]], "In": [[8.039, 2.682, 5.976], [6.019, 5.435, 6.631], [2.593, 10.267, 0.891], [5.819, 1.475, 10.675], [2.363, 7.596, 9.903], [7.725, 8.352, 6.967], [0.12, 0.277, 2.822], [10.885, 8.179, 1.308], [5.953, 0.254, 7.044], [9.371, 8.064, 4.16], [2.414, 8.463, 4.028], [5.932, 8.683, 4.01], [8.37, 0.787, 9.055], [0.288, 5.153, 9.631], [7.844, 6.413, 0.699], [4.631, 7.4, 1.258], [4.281, 8.385, 6.941], [9.6, 5.241, 6.548], [10.243, 10.657, 6.184], [1.017, 7.815, 6.857], [2.068, 5.125, 1.363], [2.375, 4.929, 6.848], [2.749, 0.754, 5.428], [8.143, 4.26, 9.427], [10.625, 2.192, 0.245], [7.802, 9.443, 1.352]], "O": [[7.486, 9.897, 8.282], [6.69, 1.292, 5.33], [6.581, 5.12, 10.492], [0.66, 4.24, 2.881], [3.247, 4.117, 5.026], [4.083, 1.549, 3.904], [0.441, 8.769, 5.034], [6.672, 10.429, 2.907], [3.622, 6.037, 10.866], [3.005, 6.995, 5.947], [7.951, 4.884, 2.388], [9.481, 4.971, 0.212], [8.563, 2.46, 10.403], [10.649, 0.908, 9.4], [4.246, 1.643, 6.68], [1.261, 1.019, 1.125], [4.163, 0.732, 0.866], [3.283, 9.699, 5.453], [9.088, 1.299, 7.173], [3.297, 3.533, 1.78], [4.796, 9.986, 8.402], [2.596, 1.445, 9.187], [8.483, 6.817, 5.768], [6.345, 1.673, 8.63], [6.246, 2.407, 1.646], [5.602, 6.629, 4.84], [4.353, 4.606, 7.776], [3.752, 8.832, 10.847], [1.014, 9.229, 10.632], [9.728, 2.158, 2.122], [2.416, 8.836, 8.126], [6.403, 8.056, 0.341], [4.236, 8.68, 2.856], [0.963, 6.546, 0.302], [9.522, 5.622, 8.547], [2.446, 6.487, 3.091], [9.736, 0.892, 4.446], [1.344, 1.596, 4.068], [10.303, 9.037, 7.645], [5.965, 9.303, 5.954], [5.26, 5.642, 2.368], [1.606, 6.296, 8.414], [8.551, 9.561, 5.358], [7.596, 4.203, 7.389], [4.529, 3.163, 10.256], [9.604, 9.638, 2.486], [9.06, 8.061, 0.313], [0.58, 5.884, 5.913], [1.183, 3.639, 10.786], [7.466, 7.532, 3.033], [10.416, 6.791, 2.9], [7.216, 10.795, 10.76], [9.491, 3.812, 5.086], [1.437, 9.457, 2.449], [5.976, 7.202, 7.764], [1.194, 0.575, 6.902], [6.423, 4.147, 4.91], [0.914, 3.625, 7.858]], "Zn": [[0.842, 5.805, 4.042], [2.644, 2.924, 3.46], [10.606, 2.759, 3.972], [6.118, 9.267, 9.695], [5.154, 4.009, 1.316], [2.984, 10.608, 8.602], [3.898, 5.8, 4.237], [5.229, 0.849, 2.577], [7.938, 0.181, 4.235], [2.828, 2.313, 0.209], [0.016, 9.85, 9.202], [5.035, 2.748, 5.095], [4.807, 5.102, 9.638], [8.044, 2.948, 1.716], [4.32, 2.606, 8.35], [9.925, 4.987, 2.13]]}}, "structure_relaxed_by_dft": {"cubic_cell_side_angstrom": 10.882, "positions_angstrom": {"Ga": [[0.954, 1.841, 8.212], [6.725, 5.629, 3.606]], "In": [[8.027, 2.659, 5.944], [6.016, 5.427, 6.624], [2.585, 10.254, 0.884], [5.807, 1.472, 10.639], [2.359, 7.584, 9.869], [7.739, 8.319, 6.981], [0.107, 0.284, 2.817], [10.859, 8.161, 1.303], [5.933, 0.249, 7.033], [9.345, 8.03, 4.153], [2.417, 8.446, 4.024], [5.925, 8.662, 4.019], [8.356, 0.785, 9.038], [0.263, 5.165, 9.607], [7.825, 6.398, 0.718], [4.616, 7.389, 1.264], [4.278, 8.349, 6.933], [9.58, 5.216, 6.545], [10.217, 10.618, 6.163], [1.009, 7.795, 6.836], [2.072, 5.115, 1.343], [2.362, 4.92, 6.817], [2.745, 0.748, 5.417], [8.111, 4.255, 9.402], [10.607, 2.208, 0.248], [7.783, 9.421, 1.338]], "O": [[7.474, 9.872, 8.277], [6.664, 1.274, 5.319], [6.558, 5.105, 10.486], [0.681, 4.225, 2.867], [3.231, 4.103, 5.007], [4.064, 1.537, 3.896], [0.438, 8.771, 5.021], [6.649, 10.389, 2.892], [3.612, 6.028, 10.839], [2.987, 6.979, 5.918], [7.941, 4.859, 2.381], [9.46, 4.953, 0.209], [8.542, 2.462, 10.39], [10.607, 0.892, 9.395], [4.228, 1.637, 6.667], [1.263, 1.032, 1.127], [4.161, 0.722, 0.852], [3.309, 9.673, 5.441], [9.097, 1.311, 7.162], [3.304, 3.531, 1.768], [4.772, 9.967, 8.39], [2.57, 1.459, 9.16], [8.439, 6.775, 5.749], [6.352, 1.678, 8.597], [6.229, 2.39, 1.644], [5.581, 6.616, 4.849], [4.336, 4.608, 7.742], [3.744, 8.812, 10.821], [1.013, 9.22, 10.607], [9.715, 2.147, 2.122], [2.399, 8.813, 8.097], [6.388, 8.034, 0.35], [4.231, 8.668, 2.86], [0.958, 6.542, 0.294], [9.471, 5.662, 8.527], [2.451, 6.485, 3.054], [9.693, 0.894, 4.446], [1.33, 1.586, 4.074], [10.237, 8.975, 7.623], [5.967, 9.26, 5.967], [5.248, 5.636, 2.377], [1.606, 6.269, 8.388], [8.523, 9.524, 5.348], [7.587, 4.179, 7.369], [4.53, 3.157, 10.222], [9.575, 9.61, 2.477], [9.044, 8.038, 0.287], [0.569, 5.875, 5.889], [1.189, 3.649, 10.734], [7.457, 7.504, 3.021], [10.392, 6.768, 2.887], [7.209, 10.781, 10.74], [9.449, 3.826, 5.048], [1.438, 9.445, 2.449], [5.97, 7.175, 7.791], [1.193, 0.547, 6.893], [6.415, 4.13, 4.901], [0.857, 3.624, 7.797]], "Zn": [[0.859, 5.794, 4.026], [2.623, 2.909, 3.429], [10.587, 2.756, 3.981], [6.087, 9.222, 9.67], [5.164, 4.007, 1.307], [2.956, 10.593, 8.559], [3.902, 5.768, 4.189], [5.213, 0.837, 2.571], [7.908, 0.17, 4.213], [2.826, 2.309, 0.203], [10.862, 9.798, 9.181], [5.026, 2.742, 5.074], [4.793, 5.1, 9.61], [8.027, 2.924, 1.694], [4.289, 2.611, 8.326], [9.903, 4.956, 2.137]]}}, "run_times": ["r²SCAN response to a field in our DFT code, 4 runs (97 to 102 atoms): 27 to 34 s each on one H100."]}